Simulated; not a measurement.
{"property": "adsorption energy", "adsorbate": "MoOCl4", "adsorbate_name": "tetrachlorooxomolybdenum", "adsorbate_formula": "Cl4MoO", "surface": "Ir(111), with a quarter layer of O in fcc hollows (2×2)", "series": ["Adsorption of compounds of Mo on Ir(111), with a quarter layer of O in fcc hollows (2×2), changing the ligands", "Adsorption of MoOCl4 on metals with adsorbed O, changing the metal, with its usual cover of O"], "definition": "The energy of the slab with one adsorbate, less those of the relaxed clean slab and the free adsorbate, so that a negative one means binding. It has no zero-point, thermal or spin–orbit term.", "method": "Plane-wave PAW DFT, with a dipole correction and Gaussian smearing of 0.2 eV, extrapolated to none. r²SCAN+rVV10 relaxed the slabs at a cutoff of 570 eV with a shifted 2×2 mesh, and their energies are single points with a shifted 3×3 mesh. rev-vdW-DF2 and vdW-DF2 each relaxed the lowest structure and its references again, with no search of its own (so a looser form may be lower in it) and with the slab scaled to its own lattice, at 510 eV (570 for vdW-DF2). The free adsorbate is in a box, at Γ with 0.01 eV of smearing. The DFT code's cutoffs are the middle of a smooth edge, and its single points have its search for lower electronic states. The slab's runs have no spin, and that with the adsorbate was tested for a magnetic state.", "slab": "The slab was cut from the bulk crystal, with 4 atomic layers. The lowest 2 are held at the bulk's places. Its cell has 64 Ir and 4 O, and one adsorbate on one side, which is 0.98 per nm².", "search": "The learned potential PET-MAD with D3 and another learned potential proposed poses from 208 starts and 48 further moves. DFT took a few steps in 13 trials, and went on to relax 7. The search was for the whole molecule, and didn't look for its reactions, whose products may lie much lower. DFT also started from the structure that was found for WOCl4 on the same slab, with its metal replaced. Starts were put in contact, so a barrier may lie between the gas and a structure here.", "known_errors": "This sort of face wasn't checked against measurements. On others r²SCAN+rVV10 mostly bound small adsorbates too strongly, with mean errors of 23% for atoms, radicals and CO on bare metals, 31% for other molecules there and 41% on bare conducting compounds. Against the RPA on its own structures, on Cu, Ru, Mo and TiN, r²SCAN+rVV10 bound molecules more strongly by 0.42 eV on average (44%, in 38 cases), and atoms and radicals by 0.45 eV (12%, in 17). rev-vdW-DF2 did so by 21% and 13%. In 70 random cases, two searches that were at least as thorough as this one differed by over 0.05 eV in five (by up to 1.2 eV, or about 50%), and in a sixth only one of them found a minimum with the molecule whole. So a lower structure is missed in a few per cent or more. In 25 cases, 1.3 to 2 times the area moved the energy by 0.02 eV on average (1%), and 0.19 at most. On ten metallic faces two more held layers moved CO's and O's energies by 0.06 eV on average (2%), and by 0.13 at most. ", "doubts": ["Some of these results are doubtful; see the notes after them."], "adsorption_energy_eV": {"r²SCAN+rVV10": -2.8, "rev-vdW-DF2": -2.44, "vdW-DF2": null}, "why_null": {"vdW-DF2": "It didn't keep this form in that functional. It is split into Cl3MoO (bonded to the surface's Ir and O) and Cl (bonded to the surface's Ir). Within the adsorbate 1 Mo–Cl bond opened. Within the slab 2 Ir–O bonds opened."}, "agreement": "The 2 functionals agree on the sign. They span 0.36 eV, or 13% of r²SCAN+rVV10's value.", "lower_product_from_another_start": {"about": "So in r²SCAN+rVV10 the whole adsorbate is at best metastable. The barrier to this wasn't calculated and may be high, and other products may lie lower.", "binding": "It is split into Cl3MoO (bonded to the surface's Ir and O) and Cl (bonded to the surface's Ir). Within the adsorbate 1 Mo–Cl bond opened. Within the slab 2 Ir–O bonds opened.", "energy_from_the_same_zero_eV": {"r²SCAN+rVV10": -3.18, "rev-vdW-DF2": -2.72, "vdW-DF2": -1.93}}, "in_r²SCAN+rVV10": {"geometry": {"about": "A bond here is a distance within 0.4 Å of the sum of two covalent radii, or 0.3 Å with H.", "binding": "Its Mo is bonded to 1 O of the surface; 2 of its Cl are each bonded to 1 Ir of the surface. Within the slab 2 Ir–O bonds opened.", "bonds_to_the_surface": {"adsorbate Mo (which had bonds to 4 Cl and 1 O) to surface O (which had bonds to 3 Ir)": {"ang": [1.79], "bond_index_ICOBI": [1.2]}, "adsorbate Cl (which had bonds to 1 Mo) to surface Ir": {"ang": [2.33], "bond_index_ICOBI": [0.45]}, "adsorbate Cl (which had bonds to 1 Mo) to surface Ir (which had 1 O among its neighbours)": {"ang": [2.39], "bond_index_ICOBI": [0.38]}}, "height_of_its_lowest_Cl_over_the_outermost_O_ang": 0.92, "its_most_changed_bonds_free_and_adsorbed_ang": {"Mo–Cl": [[2.289, 2.858], [2.289, 2.625], [2.289, 2.26], [2.289, 2.303]], "Mo–O": [[1.651, 1.665]]}, "largest_move_in_the_slab_but_for_H_ang": {"O": 1.69}, "shortest_distance_to_its_periodic_images_ang": 7.26}, "parts_of_the_energy_eV": {"straining_the_slab": 2.0, "straining_the_adsorbate": 3.17, "joining_the_two_in_those_shapes": -7.97}, "rVV10's_term_within_the_whole_eV": -0.68, "bader_charges_e": {"net_on_the_adsorbate's_atoms": -0.04, "at_its_closest_bonds_before_and_after": {"adsorbate Mo (which had bonds to 4 Cl and 1 O)": [2.39, 2.46], "surface O (which had bonds to 3 Ir)": [-0.83, -0.92], "surface Ir": [-0.06, 0.14], "adsorbate Cl (which had bonds to 1 Mo)": [-0.44, -0.44]}}, "dipole_of_the_free_adsorbate_debye": 0.21, "work_function_clean_and_covered_eV": [5.76, 6.44], "d_band_centre_of_the_clean_site_from_the_fermi_level_eV": {"Ir": -2.27}, "vibrations": {"about": "Harmonic and unscaled. The slab is fixed but for atoms bonded to the adsorbate (unless 6.5 or more times as heavy as their partner), so some modes are partly the slab's. The zero-point change is with all of it fixed. The adsorbed list has only modes with over 12% of their kinetic energy on the adsorbate, so it may lack the Mo–O stretching against the surface, in which mostly the slab's lighter atom moves. Modes against the surface are rough, and those under 100 cm⁻¹ aren't listed.", "free_per_cm": [1054, 408, 406, 394, 307, 260, 259, 224, 175, 158, 157], "adsorbed_per_cm": [1017, 415, 402, 351, 337, 314, 282, 238, 231, 195, 160, 158, 151, 148, 143, 139, 131, 125, 120, 103], "change_of_zero_point_energy_on_adsorption_eV": 0.03}, "other_relaxed_structures": [{"binding": "Its Mo is bonded to 1 O of the surface; 2 of its Cl are each bonded to 1 Ir of the surface; its O is bonded to 1 Ir of the surface.", "closest_bonds": ["adsorbate Mo (which had bonds to 4 Cl and 1 O) to surface O (which had bonds to 3 Ir), 2.05 Å", "adsorbate Cl (which had bonds to 1 Mo) to surface Ir (which had 1 O among its neighbours), 2.41 Å"], "energy_from_the_same_zero_eV": -2.28}, {"binding": "Its Mo is bonded to 1 O of the surface; 1 of its Cl is bonded to 1 Ir of the surface; 1 of its Cl is bonded to 2 Ir of the surface; its O is bonded to 1 Ir of the surface.", "closest_bonds": ["adsorbate Mo (which had bonds to 4 Cl and 1 O) to surface O (which had bonds to 3 Ir), 2.08 Å", "adsorbate Cl (which had bonds to 1 Mo) to surface Ir, 2.42 Å"], "energy_from_the_same_zero_eV": -2.27}, {"binding": "2 of its Cl are each bonded to 1 Ir of the surface; its Mo is bonded to 1 O of the surface; 1 of its Cl is bonded to 2 Ir of the surface.", "closest_bonds": ["adsorbate Cl (which had bonds to 1 Mo) to surface Ir, 2.43 Å", "adsorbate Mo (which had bonds to 4 Cl and 1 O) to surface O (which had bonds to 3 Ir), 2.21 Å"], "energy_from_the_same_zero_eV": -2.19}], "structure": {"about": "In Å, from the slab's nearest atom, with z along the outward normal.", "cell_ang": [[10.844, 0.0, 0.0], [-5.422, 9.391, 0.0], [0.0, 0.0, 29.0]], "adsorbate": ["Mo 0.12 -0.66 1.66", "O 1.41 0.19 2.28", "Cl -1.70 0.38 2.51", "Cl 1.66 -2.38 0.40", "Cl 0.05 -2.42 3.14", "Cl -1.67 -2.50 0.38"], "nearest_atoms_of_the_slab": ["O 0.00 0.00 0.00", "Ir -1.47 -2.43 -1.94", "Ir 1.28 -2.44 -1.96", "O -4.19 -0.88 -0.73", "O -1.48 -5.55 -0.71", "Ir 3.95 -2.41 -2.02", "Ir -4.20 -2.50 -1.95", "Ir -2.89 -4.76 -1.94", "Ir 2.58 -4.78 -1.96", "Ir 2.65 -0.05 -2.04", "Ir -2.81 -0.03 -1.96", "Ir -0.06 -4.79 -1.96", "Ir -0.10 -0.06 -1.97"]}}, "as_the_other_functionals_relaxed_it": {"rev-vdW-DF2": {"lattice_longer_by_percent": 0.6, "bond_from_its_Mo_to_O_ang": 1.8}}, "orbital_levels_from_the_vacuum_eV": {"about": "An empty level within 1.2 eV of the vacuum is left out.", "r²SCAN+rVV10": {"free_adsorbate": {"highest_filled": -7.88, "lowest_empty": -6.22}}}, "notes_on_the_results": {"doubts": ["It counts as whole, but has 1 Mo–Cl bond stretched by over 18%, and so has gone part of the way to a reaction."]}, "runs_below": "They are those on the slab with its adsorbate, and any that ran out of memory. The references' had like inputs, and are left out with their warnings. The first steps were stopped after six on purpose, which the DFT code can call a failure.", "run_times": ["relaxations with a learned potential, and not DFT (74 atoms): 24 s on one shared H100.", "search for poses with the learned potential PET-MAD-S 1.6.0 and D3 (74 atoms): 736 s on 16 vCPUs (AMD EPYC).", "r²SCAN+rVV10 first steps from several poses in the DFT code, 4 runs (74 atoms): 340 to 1,243 s each on 8 vCPUs (AMD EPYC, Intel Xeon).", "r²SCAN+rVV10 relaxation, 6 runs (74 atoms): 87 to 1,129 s each on 8 vCPUs (AMD EPYC, Intel Xeon).", "r²SCAN+rVV10 forces at displaced structures, for vibrations, in the DFT code (74 atoms): 5,899 s on 8 vCPUs (Intel Xeon).", "r²SCAN+rVV10 single point (74 atoms): 4,268 s on 16 vCPUs (Intel Xeon).", "r²SCAN+rVV10 single point, 4 runs (74 atoms): 398 to 1,341 s each on 8 vCPUs (AMD EPYC, Intel Xeon).", "rev-vdW-DF2 relaxation, 2 runs (74 atoms): 218 to 317 s each on 8 vCPUs (AMD EPYC, Intel Xeon).", "rev-vdW-DF2 single point, 2 runs (74 atoms): 169 to 747 s each on 8 vCPUs (AMD EPYC, Intel Xeon).", "vdW-DF2 relaxation, 2 runs (74 atoms): 536 to 604 s each on 8 vCPUs (AMD EPYC, Intel Xeon).", "vdW-DF2 single point, 2 runs (74 atoms): 123 to 222 s each on 16 vCPUs (AMD EPYC, Intel Xeon)."]}